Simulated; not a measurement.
{"formula": "K2Na3GaBr6", "space_group": "C2/m", "property": "spin–orbit splittings at the band edges", "method": {"name": "r²SCAN with spin–orbit coupling", "program": "dft", "known_error": "In our tests on 11 semiconductors with no atom heavier than tellurium, r²SCAN's split-off energies were typically 5% under the measured ones (in Carrier and Wei, arXiv:cond-mat/0403409), while its gaps are usually too narrow, and its spin splittings have had only one test against measurement (Sakano et al., arXiv:1205.3005)."}, "notes": ["The bands, and so the gap, were made self-consistent with spin–orbit coupling, with no atom moved.", "The crystal has an inversion, which with time reversal keeps every level twofold, so no band's spins are split.", "Coordinates of k are in the reciprocal axes of the conventional cell.", "The remaining notes are on the crystal's structure and ground state.", "The gap of a halide in r²SCAN+rVV10 is typically 25 to 35% too narrow, by our tests."], "structure": {"cell": {"a": 19.117, "b": 4.332, "c": 8.788, "beta": 104.63}, "sites": [["K", "4i", 0.3348, 0, 0.1713], ["Na", "2a", 0, 0, 0], ["Na", "4i", 0.3335, 0, 0.6672], ["Ga", "2c", 0, 0, 0.5], ["Br", "4i", 0.1607, 0, 0.0967], ["Br", "4i", 0.1701, 0, 0.5643], ["Br", "4i", 0.4933, 0, 0.757]], "relaxed_in": "r²SCAN+rVV10", "starting_structure": "a calculated one from the Alexandria database"}, "values": {"r²SCAN_gap_without_the_coupling_eV": 3.77, "r²SCAN_gap_with_the_coupling_eV": 3.75, "valence_top_at": "near k = (1, 0.14, −0.5)", "conduction_bottom_at": "zone-boundary point k = (1, 0, −0.5)", "valence_spin_splitting_meV": 0, "valence_spin_splitting_coefficient_α_eV_Å": 0, "conduction_spin_splitting_meV": 0, "conduction_spin_splitting_coefficient_α_eV_Å": 0}, "ground_state": {"method": "r²SCAN+rVV10", "program": "dft", "energy_above_hull_meV_per_atom": 55, "magnetic_order": "none"}, "notes_on_the_results": {"notes": ["Without the coupling, neither edge is a threefold level that lies clear of the other bands, so no split-off energy is given."]}, "run_times": {"this_property": ["r²SCAN single point, 2 runs (12 atoms): 14 s (36 k-points) and 29 s (135 k-points) on 4 vCPUs (Intel Xeon).", "r²SCAN single point with band energies (12 atoms, 36 k-points, bands at 66 k-points): 9 s on 16 vCPUs (Intel Xeon).", "r²SCAN single point with band energies, 2 runs (12 atoms, 36 k-points): 12 s (bands at 15 k-points) and 16 s (bands at 21 k-points) on 4 vCPUs (Intel Xeon).", "r²SCAN+SOC single point with band energies (12 atoms, 36 k-points, with a search for the band edges over many further k-points): 18 s on 16 vCPUs (Intel Xeon).", "Together these used 12 vCPU-minutes."]}}